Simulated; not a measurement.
{"formula": "Ca4AsNSe", "space_group": "I4mm", "property": "Seebeck coefficient against doping and temperature", "of": {"carriers": "holes"}, "method": {"name": "Boltzmann equation at a constant relaxation time, on r²SCAN's bands with spin–orbit coupling", "program": "The DFT code and BoltzTraP2 26.3.1", "known_error": "In our only tests with gaps over 1 eV in r²SCAN, on three oxides and TiCoSb, whose gaps reach 2.2 eV, it fell short of all 14 measured coefficients, typically by a third."}, "notes": ["BoltzTraP2 interpolated the bands from 78 k-points that symmetry leaves distinct, and misses further points near the edges by about 1 meV.", "Each mass is that of one parabolic band with as many holes and the same conductivity or Seebeck coefficient.", "The values without an axis are for grains of all orientations side by side.", "While one sign of carrier conducts, the coefficient depends on how the relaxation time changes with energy, and not on its length. The second set of values has scattering in proportion to the density of states, which in doped crystals missed measurements by more, nearly always falling short, and sometimes had the wrong sign.", "The highest power factor is sought among the dopings of 10¹⁷ to 10²¹ per cm³ that give the coefficient the carriers' own sign, and leave the Fermi level within 0.5 eV of the gap.", "Doping only moves the Fermi level in the static crystal's bands, which is crude at 10²¹ per cm³. Phonon drag and polarons are left out, and whether the crystal can be so doped or so heated isn't calculated.", "The remaining notes are on the crystal's structure and ground state.", "The gap in r²SCAN is typically 20 to 30% too narrow, by our tests."], "caution": "Some of these results are doubtful; see the notes after them.", "structure": {"cell": {"a": 4.637, "c": 15.121}, "sites": [["Ca", "2a", 0, 0, 0], ["Ca", "2a", 0, 0, 0.3279], ["Ca", "4b", 0, 0.5, 0.1597], ["As", "2a", 0, 0, 0.5237], ["N", "2a", 0, 0, 0.1725], ["Se", "2a", 0, 0, 0.8047]], "relaxed_in": "r²SCAN", "starting_structure": "a calculated one from the Alexandria database"}, "values": {"net_doping_per_cm3": [1e+18, 1e+19, 1e+20, 1e+21], "seebeck_coefficient_microvolt_per_K": {"300 K": [456, 268, 121, 39], "600 K": [580, 384, 203, 77], "900 K": [648, 452, 262, 111]}, "seebeck_coefficient_with_scattering_by_density_of_states_microvolt_per_K": {"300 K": [364, 179, 61, 6], "600 K": [484, 290, 123, 23], "900 K": [551, 358, 174, 44]}, "seebeck_coefficient_by_axis_microvolt_per_K": {"a": {"300 K": [455, 267, 122, 43], "600 K": [582, 386, 206, 81], "900 K": [652, 456, 266, 114]}, "c": {"300 K": [462, 272, 118, 24], "600 K": [572, 376, 192, 59], "900 K": [632, 436, 245, 93]}}, "conductivity_over_relaxation_time_1e18_per_ohm_m_s": {"300 K": [0.042, 0.41, 3.7, 27], "600 K": [0.036, 0.36, 3.4, 26], "900 K": [0.032, 0.32, 3.1, 24]}, "conductivity_over_relaxation_time_by_axis_1e18_per_ohm_m_s": {"a": {"300 K": [0.05, 0.48, 4.4, 33], "600 K": [0.043, 0.43, 4.0, 32], "900 K": [0.038, 0.38, 3.7, 30]}, "c": {"300 K": [0.027, 0.27, 2.5, 14], "600 K": [0.023, 0.23, 2.2, 13], "900 K": [0.019, 0.19, 1.8, 12]}}, "undoped_seebeck_coefficient_microvolt_per_K": {"600 K": -299, "900 K": -215}, "undoped_seebeck_coefficient_with_scattering_by_density_of_states_microvolt_per_K": {"600 K": -700, "900 K": -541}, "undoped_seebeck_coefficient_by_axis_microvolt_per_K": {"a": {"600 K": -360, "900 K": -252}, "c": {"600 K": 9, "900 K": -17}}, "undoped_conductivity_over_relaxation_time_1e18_per_ohm_m_s": {"600 K": 1.6e-05, "900 K": 0.0019}, "undoped_conductivity_over_relaxation_time_by_axis_1e18_per_ohm_m_s": {"a": {"600 K": 2e-05, "900 K": 0.0024}, "c": {"600 K": 7.6e-06, "900 K": 0.00087}}, "undoped_carriers_of_each_sign_per_cm3": {"600 K": 160000000000000.0, "900 K": 2.1e+16}, "fermi_level_below_the_valence_band_top_eV": {"300 K": [-0.07, 0.0, 0.09, 0.31], "600 K": [-0.2, -0.08, 0.06, 0.29], "900 K": [-0.37, -0.19, 0.0, 0.27]}, "conductivity_mass_in_electron_masses": {"300 K": [0.67, 0.68, 0.75, 1.0], "600 K": [0.77, 0.78, 0.82, 1.1], "900 K": [0.88, 0.89, 0.92, 1.2]}, "seebeck_mass_in_electron_masses": {"300 K": [0.75, 0.79, 0.99, 1.3], "600 K": [0.98, 0.99, 1.1, 1.3], "900 K": [1.1, 1.1, 1.2, 1.4]}, "highest_power_factor_over_relaxation_time_1e10_W_per_m_K2_s": {"300 K": 5.6, "600 K": 17, "900 K": 31}, "doping_at_that_power_factor_per_cm3": {"300 K": 1e+20, "600 K": 4e+20, "900 K": 7e+20}, "seebeck_coefficient_at_that_power_factor_microvolt_per_K": {"300 K": 104, "600 K": 122, "900 K": 133}, "gap_of_these_bands_eV": 1.27}, "ground_state": {"method": "r²SCAN", "program": "dft", "energy_above_hull_meV_per_atom": 34, "magnetic_order": "none"}, "notes_on_the_results": {"notes": ["The bands have a gap of 1.27 eV, against a gap of 1.31 eV without spin–orbit coupling.", "Within 0.3 eV of their top, the valence bands have maxima at Γ (one valley) and at Γ (one valley, 0.06 eV lower).", "The undoped values hang on the gap, and the coefficient above all on the assumption that electrons and holes have the same relaxation time. At 600 and 900 K they hold only for a perfect crystal, since a real one's defects can outnumber so few carriers. At 600 K the coefficient can be tens of μV/K off, since the sums count no state over 18 kT from the Fermi level. At 300 K the gap is too wide for the sums to give them."]}, "run_times": {"this_property": ["r²SCAN+SOC single point with band energies, 3 runs (7 atoms, 75 k-points): from 10 s (bands at 25 k-points) to 13 s (bands at 51 k-points) on 16 vCPUs (AMD EPYC), summing to 34 s.", "BoltzTraP2, band interpolation and Boltzmann transport (7 atoms, 16 bands, 78 irreducible k-points): 6 s on 4 vCPUs (AMD EPYC).", "BoltzTraP2, band interpolation and search for valleys (7 atoms, 16 bands, 78 irreducible k-points): 3 s on 4 vCPUs (AMD EPYC).", "Together these used 9.7 vCPU-minutes."]}}